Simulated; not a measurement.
{"formula": "YPd5As2", "space_group": "Immm", "property": "plasma frequency and Fermi velocity", "method": {"name": "r²SCAN", "program": "The DFT code and BoltzTraP2 26.3.1", "known_error": "In our tests on 28 metals, its plasma frequencies missed the measured ones by 13% in the median and were mostly too high, most of all in the magnets Fe and FeSn, at 1.7 and 2.6 times the measured."}, "notes": ["BoltzTraP2 interpolated the bands from 13200 irreducible k-points. The sums over the Fermi surface are at 300 K, without spin–orbit coupling. The plasma frequency is Drude's, unscreened. All electrons are taken to have one mean free path λ, which isn't calculated. Correlations that make electrons heavier are left out."], "values": {"plasma_frequency_eV": 3.15, "rms_fermi_velocity_1e5_m_per_s": 3.52, "resistivity_times_mean_free_path_1e-16_ohm_m2": 18.9, "lowest_plasma_frequency_eV": 2.9, "highest_plasma_frequency_eV": 3.28, "resistivity_times_mean_free_path_along_best_axis_1e-16_ohm_m2": 16.9, "resistivity_times_mean_free_path_along_worst_axis_1e-16_ohm_m2": 21.3}, "structure": {"cell": {"a": 4.051, "b": 7.225, "c": 9.443}, "sites": [["Y", "2a", 0, 0, 0], ["Pd", "2d", 0.5, 0, 0.5], ["Pd", "8l", 0, 0.1951, 0.3524], ["As", "4j", 0.5, 0, 0.2434]], "relaxed_in": "r²SCAN", "starting_structure": "a calculated one from the Alexandria database"}, "ground_state": {"method": "r²SCAN", "program": "dft", "energy_above_hull_meV_per_atom": 64, "magnetic_order": "none"}, "notes_on_the_results": {"notes": ["The plasma frequency is 3.28 eV along b, 3.25 along c and 2.90 along a, with a root mean square of 3.15. On their own k-mesh, these sums have 0.53 states per eV and atom at the Fermi level.", "The resistivity times λ is 16.9 × 10⁻¹⁶ Ω m² along b, 19.1 along c and 21.3 along a, with a harmonic mean of 18.9."]}, "run_times": {"this_property": ["r²SCAN single point with band energies (8 atoms, 360 k-points, bands at 98 k-points): 21 s on 4 vCPUs (AMD EPYC).", "r²SCAN single point with band energies, 24 runs (8 atoms, 360 k-points): from 10 s (bands at 244 k-points) to 37 s (bands at 1,320 k-points) on 16 vCPUs (AMD EPYC), summing to 7.8 min.", "BoltzTraP2, band interpolation and Boltzmann transport, 4 runs (8 atoms, 5 bands): from 4 s (98 irreducible k-points) to 29 s (1,976 irreducible k-points) on 4 vCPUs (AMD EPYC), summing to 44 s.", "BoltzTraP2, band interpolation and Boltzmann transport, 2 runs (8 atoms, 5 bands): 1.8 min (6,141 irreducible k-points) and 12 min (13,200 irreducible k-points) on 32 vCPUs (Intel Xeon).", "Together these used 9.8 vCPU-hours."]}}